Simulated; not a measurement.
{"material": "amorphous SiO₂/largely crystalline HfO₂ with an oxide layer of 75% Nb and 25% Mo", "family": "dipole layers between amorphous silica and largely crystalline hafnia", "design": {"dopant": "Mo", "codopant": "Nb", "share": 75}, "added_cations_1e14_per_cm2": {"Mo": 1.81, "Nb": 5.44}, "method": "Learned potentials made this structure. NEP89 quenched the two films, and PET-MAD relaxed them, and then, with every mass set to 25 u, melted the middle of the stack at 5000 K, held it at 3200 K for 4.5 ps, cooled it to 1400 K in 9 ps and then to 100 K, and relaxed it. r²SCAN at 500 eV (PAW, Γ point, dipole correction) then relaxed it for up to 12 steps, towards 0.12 eV/Å. Atoms tagged 0 stayed where the potentials put them, and those tagged 2 moved as one body. The undoped stacks' and crystalline oxides' values were calculated beforehand in the DFT code, with the same PAW files. A threshold shift is the vacuum step of a blank, which is the same stack with a layer of HfO₂, less this stack's.", "check_against_measurements": "This method missed its check: for six elements, differences between mean shifts were 0.32 V off, where 0.25 was allowed and predicting no change gives 0.44. That supports a large change's direction, and not its size. The other quantities are unchecked. No measured shift was compared for Mo. No measured shift was compared for Nb.", "limits": "There is no silicon channel, gate metal or fixed charge, and the layer was put at the interface by hand. The potentials have no explicit long-range electrostatics. PET-MAD's energies favour large dipoles more than r²SCAN's do, so it probably exaggerates differences between layers. The slab's free faces can set its gap. The melt's height is fixed by an assumed volume for each oxide, which the added thickness mostly repeats.", "note": "This is one small glass. Its step scatters from glass to glass by 0.6 to 1.2 V, depending on the layer, so only the mean of many is a prediction. A state's shares are as the DFT code divides it among the atoms, and another division would give other shares.", "zero_of_the_shifts": "The blank only adds HfO₂ to HfO₂, which should shift nothing, yet its vacuum step lies 0.26 ± 0.05 V from that of the stack with no layer, for an unknown cause. So the zero of these shifts is unsure by about that much, and those from the blank were mostly more negative than the measured ones. This layer's mean shift is negative from the blank and positive from the stack with no layer, so the calculation doesn't show which way it moves a threshold.", "threshold_shift_of_all_cells_V": {"mean": -0.178, "standard_error": 0.065, "cells": 124, "mean_from_the_stack_with_no_layer": 0.084}, "r2SCAN": {"vacuum_step_hafnia_less_silica_eV": -1.488, "slab_gap_eV": 2.861, "highest_filled_state_shares": {"O": 0.95, "Si": 0.0, "Hf": 0.04, "Nb": 0.0, "Mo": 0.0}, "lowest_empty_state_shares": {"O": 0.35, "Si": 0.01, "Hf": 0.01, "Nb": 0.14, "Mo": 0.5}, "threshold_shift_V": -0.44, "largest_force_left_eV_per_angstrom": 0.279, "dopants": {"Mo": {"effective_coordination_number": 4.34, "oxygen_bond_angstrom": 1.826, "share_of_its_oxygens_on_Si": 0.1, "share_of_its_oxygens_on_Hf": 0.4}, "Nb": {"effective_coordination_number": 4.9, "oxygen_bond_angstrom": 1.939, "share_of_its_oxygens_on_Si": 0.11, "share_of_its_oxygens_on_Hf": 0.61}}, "Si_O_Si_bridges": 46, "oxygens_on_one_Si": 4, "O_O_bonds": 0}, "structure_from_the_learned_potentials": {"cell_angstrom": [10.5, 10.5, 30.0], "elements": "O O O O Si O O Si Si Si O O Si O O O O Si Si O O O O O Si Si O Si O O O O O Si Si Si O Si Si Si Si O O O O O O Si O O O O O O O O O O Si Si Si O O Si O O Si O O O Si O O O O O Hf O O Hf O O O O Hf O O O O O O O Hf O Hf O Hf O O Hf O O Hf Hf Hf Hf O Hf Hf O O Hf O O Hf O O O O O O Hf Hf O Hf O O O O O Hf Hf Hf O O Hf O Hf O O Hf O O O O O Nb O O Mo O O Nb O O O O O O Nb O O O O O Nb O Nb O O O Nb Mo", "tags": "10110100000110001001000101100101011111111000110110010101111011101001000121111222212212211111221112221112111221121212212121112112121222221221122211111111111111111111111111111", "positions_angstrom": [[9.209, 7.767, 12.803], [8.428, 9.501, 7.331], [1.215, 2.585, 9.562], [1.156, 8.989, 16.964], [6.46, 1.243, 5.854], [7.178, 6.766, 11.543], [7.334, 5.438, 5.571], [0.918, 10.482, 6.368], [5.293, 10.36, 8.099], [8.407, 6.592, 6.03], [3.147, 2.494, 5.937], [0.983, 6.567, 12.868], [6.537, 8.122, 10.895], [2.041, 4.934, 5.907], [6.105, 4.55, 7.821], [6.341, 0.931, 7.447], [5.145, 10.445, 9.696], [0.314, 2.493, 8.181], [7.405, 8.448, 8.026], [1.798, 10.081, 9.923], [0.814, 1.424, 7.091], [8.409, 8.034, 5.199], [5.873, 8.886, 7.638], [4.772, 5.47, 9.67], [0.693, 5.272, 6.775], [5.086, 10.399, 11.326], [5.372, 1.394, 11.884], [3.574, 0.929, 5.982], [9.287, 2.164, 8.574], [5.225, 2.832, 9.722], [3.861, 0.274, 7.458], [3.626, 9.932, 11.851], [2.281, 0.068, 5.47], [0.479, 9.537, 9.151], [0.296, 8.061, 13.133], [0.414, 5.286, 11.98], [4.074, 5.666, 12.001], [1.116, 6.712, 9.501], [9.017, 1.396, 9.981], [8.34, 6.402, 12.657], [2.072, 10.233, 11.514], [7.872, 6.982, 7.522], [10.147, 10.115, 5.42], [5.003, 0.852, 5.184], [6.321, 9.441, 11.82], [0.183, 8.023, 9.622], [0.218, 3.897, 7.44], [6.194, 2.455, 10.978], [1.77, 1.291, 11.874], [9.927, 5.966, 6.004], [1.153, 6.205, 8.003], [5.002, 7.781, 10.527], [7.592, 0.254, 5.194], [0.214, 8.764, 14.603], [3.555, 4.084, 7.948], [7.477, 1.628, 10.399], [2.592, 6.996, 10.103], [6.417, 3.836, 11.815], [0.898, 2.47, 11.183], [6.264, 4.364, 6.189], [4.03, 6.504, 10.609], [9.696, 10.425, 9.671], [0.441, 5.579, 10.399], [4.898, 4.13, 8.861], [9.829, 2.065, 11.221], [6.743, 2.852, 5.739], [3.355, 4.049, 6.322], [1.129, 3.826, 12.079], [0.94, 9.397, 7.572], [4.732, 4.597, 5.634], [8.635, 9.6, 5.721], [7.471, 8.493, 9.636], [4.528, 9.523, 23.0], [0.217, 3.667, 17.377], [5.043, 4.404, 17.501], [5.97, 2.699, 19.153], [3.978, 4.576, 15.883], [7.296, 0.776, 24.76], [1.998, 9.521, 22.794], [0.756, 2.523, 24.382], [7.296, 7.779, 24.772], [5.766, 6.123, 19.102], [7.296, 4.272, 24.766], [4.853, 4.277, 24.809], [4.845, 1.024, 19.002], [4.853, 7.771, 24.811], [4.532, 2.525, 22.995], [3.206, 5.964, 19.288], [8.398, 0.781, 21.064], [8.371, 4.324, 21.208], [0.632, 4.053, 20.224], [0.25, 9.443, 19.267], [6.001, 2.524, 24.389], [9.775, 9.522, 23.003], [4.517, 4.272, 19.513], [2.57, 3.241, 16.225], [7.262, 2.621, 20.695], [4.854, 0.775, 24.811], [7.247, 6.032, 22.811], [6.0, 9.523, 24.392], [5.739, 6.158, 15.905], [3.135, 7.838, 21.151], [9.757, 0.722, 19.385], [0.751, 6.024, 24.385], [1.94, 2.37, 20.646], [1.741, 9.537, 20.721], [0.551, 0.793, 21.002], [3.413, 7.773, 23.28], [5.996, 6.024, 24.392], [8.364, 5.986, 19.24], [2.984, 9.34, 19.089], [8.66, 7.775, 23.294], [3.448, 2.567, 19.205], [7.246, 9.525, 22.807], [7.052, 6.018, 20.795], [4.53, 6.025, 22.992], [10.108, 4.277, 24.813], [8.538, 9.72, 16.211], [2.05, 7.776, 24.758], [5.863, 7.794, 20.954], [9.776, 6.027, 22.999], [1.679, 5.853, 20.587], [6.961, 9.542, 20.676], [3.129, 0.692, 21.083], [3.416, 4.274, 23.277], [3.277, 9.139, 15.243], [1.109, 1.668, 18.844], [2.003, 2.526, 22.794], [3.199, 6.278, 15.348], [2.05, 4.27, 24.751], [4.335, 7.756, 19.52], [3.418, 0.774, 23.277], [8.664, 4.275, 23.292], [10.109, 0.775, 24.812], [9.779, 2.527, 22.999], [0.755, 9.521, 24.384], [8.415, 7.829, 21.112], [8.666, 0.774, 23.289], [2.049, 0.771, 24.748], [5.864, 4.352, 21.002], [9.674, 7.745, 19.521], [2.0, 6.03, 22.798], [10.107, 7.772, 24.816], [7.252, 2.529, 22.805], [5.651, 9.35, 18.963], [5.894, 8.937, 15.825], [1.343, 2.025, 16.987], [9.341, 5.178, 12.336], [3.946, 7.914, 17.364], [10.084, 10.383, 15.414], [9.371, 0.709, 14.155], [10.033, 0.965, 17.13], [6.931, 9.549, 17.223], [0.297, 6.12, 18.905], [8.251, 9.622, 19.028], [3.059, 4.222, 21.152], [1.199, 0.908, 15.42], [4.95, 4.094, 14.201], [5.898, 0.768, 20.716], [4.557, 7.635, 15.167], [8.873, 2.674, 19.268], [7.368, 5.747, 13.77], [8.211, 4.61, 17.241], [6.118, 0.713, 17.414], [7.44, 7.555, 17.458], [9.694, 4.393, 18.719], [0.619, 7.63, 20.915], [6.82, 5.816, 17.44], [5.202, 7.217, 13.534], [1.092, 9.16, 12.249], [3.106, 0.664, 17.308], [5.681, 5.208, 12.979], [2.808, 9.366, 17.025]]}, "structure_after_r2SCAN": {"cell_angstrom": [10.5, 10.5, 30.0], "elements": "O O O O Si O O Si Si Si O O Si O O O O Si Si O O O O O Si Si O Si O O O O O Si Si Si O Si Si Si Si O O O O O O Si O O O O O O O O O O Si Si Si O O Si O O Si O O O Si O O O O O Hf O O Hf O O O O Hf O O O O O O O Hf O Hf O Hf O O Hf O O Hf Hf Hf Hf O Hf Hf O O Hf O O Hf O O O O O O Hf Hf O Hf O O O O O Hf Hf Hf O O Hf O Hf O O Hf O O O O O Nb O O Mo O O Nb O O O O O O Nb O O O O O Nb O Nb O O O Nb Mo", "tags": "10110100000110001001000101100101011111111000110110010101111011101001000121111222212212211111221112221112111221121212212121112112121222221221122211111111111111111111111111111", "positions_angstrom": [[9.339, 7.613, 13.221], [8.428, 9.501, 7.331], [1.21, 2.525, 9.571], [1.63, 8.474, 17.519], [6.46, 1.243, 5.854], [7.343, 6.9, 11.691], [7.334, 5.438, 5.571], [0.918, 10.482, 6.368], [5.293, 10.36, 8.099], [8.407, 6.592, 6.03], [3.147, 2.494, 5.937], [1.1, 6.422, 12.909], [6.604, 8.126, 10.948], [2.041, 4.934, 5.907], [6.105, 4.55, 7.821], [6.341, 0.931, 7.447], [5.12, 10.396, 9.693], [0.314, 2.493, 8.181], [7.405, 8.448, 8.026], [1.767, 9.978, 9.998], [0.814, 1.424, 7.091], [8.409, 8.034, 5.199], [5.873, 8.886, 7.638], [4.776, 5.41, 9.747], [0.693, 5.272, 6.775], [5.06, 10.36, 11.323], [5.321, 1.365, 11.85], [3.574, 0.929, 5.982], [9.287, 2.164, 8.574], [5.236, 2.805, 9.681], [3.861, 0.274, 7.458], [3.618, 9.856, 11.871], [2.281, 0.068, 5.47], [0.474, 9.484, 9.157], [0.46, 7.886, 13.35], [0.467, 5.202, 11.988], [4.178, 5.637, 12.125], [1.172, 6.668, 9.524], [9.005, 1.354, 9.956], [8.407, 6.339, 12.792], [2.044, 10.123, 11.588], [7.872, 6.982, 7.522], [10.147, 10.115, 5.42], [5.003, 0.852, 5.184], [6.329, 9.459, 11.833], [0.208, 7.963, 9.632], [0.218, 3.897, 7.44], [6.177, 2.403, 10.949], [1.724, 1.187, 11.914], [9.927, 5.966, 6.004], [1.153, 6.205, 8.003], [5.078, 7.704, 10.628], [7.592, 0.254, 5.194], [0.66, 8.428, 14.882], [3.555, 4.084, 7.948], [7.459, 1.568, 10.373], [2.645, 6.938, 10.173], [6.407, 3.743, 11.84], [0.888, 2.374, 11.19], [6.264, 4.364, 6.189], [4.085, 6.446, 10.716], [9.686, 10.384, 9.635], [0.527, 5.509, 10.41], [4.898, 4.13, 8.861], [9.813, 1.989, 11.217], [6.743, 2.852, 5.739], [3.355, 4.049, 6.322], [1.135, 3.722, 12.087], [0.94, 9.397, 7.572], [4.732, 4.597, 5.634], [8.635, 9.6, 5.721], [7.476, 8.478, 9.637], [5.056, 8.713, 23.683], [0.534, 3.024, 18.185], [5.414, 3.686, 18.08], [6.56, 1.97, 19.716], [4.43, 3.873, 16.344], [7.825, -0.033, 25.442], [2.527, 8.711, 23.476], [1.285, 1.713, 25.065], [7.825, 6.969, 25.454], [6.281, 5.256, 19.793], [7.824, 3.462, 25.449], [5.382, 3.467, 25.491], [5.501, 0.265, 19.52], [5.381, 6.961, 25.494], [5.06, 1.715, 23.678], [3.751, 5.172, 19.956], [8.927, -0.058, 21.752], [8.976, 3.543, 21.779], [1.131, 3.276, 21.013], [0.806, 8.666, 19.948], [6.53, 1.714, 25.071], [10.303, 8.713, 23.686], [5.042, 3.474, 20.176], [3.014, 2.576, 16.963], [7.747, 1.788, 21.346], [5.383, -0.034, 25.494], [7.776, 5.222, 23.493], [6.528, 8.713, 25.074], [6.207, 5.294, 16.328], [3.666, 6.983, 21.812], [10.286, -0.085, 20.026], [1.28, 5.214, 25.067], [2.531, 1.543, 21.329], [2.258, 8.755, 21.42], [1.097, 0.023, 21.638], [3.942, 6.964, 23.962], [6.524, 5.214, 25.074], [8.988, 5.252, 20.003], [3.437, 8.471, 19.762], [9.189, 6.965, 23.976], [4.055, 1.726, 19.936], [7.774, 8.715, 23.489], [7.557, 5.245, 21.469], [5.059, 5.216, 23.674], [10.637, 3.467, 25.496], [9.22, 8.74, 16.954], [2.578, 6.967, 25.44], [6.392, 6.994, 21.592], [10.305, 5.217, 23.681], [2.275, 5.143, 21.3], [7.49, 8.762, 21.343], [3.647, -0.13, 21.808], [3.945, 3.465, 23.959], [3.812, 8.475, 15.984], [1.676, 0.96, 19.493], [2.532, 1.716, 23.476], [3.61, 5.567, 16.162], [2.578, 3.461, 25.434], [4.876, 6.959, 20.147], [3.947, -0.036, 23.96], [9.193, 3.466, 23.974], [10.638, -0.035, 25.494], [10.307, 1.717, 23.682], [1.283, 8.711, 25.066], [8.925, 7.045, 21.828], [9.195, -0.035, 23.971], [2.578, -0.038, 25.43], [6.421, 3.522, 21.68], [10.256, 6.976, 20.284], [2.529, 5.22, 23.481], [10.636, 6.962, 25.498], [7.78, 1.72, 23.488], [6.153, 8.623, 19.648], [6.505, 8.101, 16.392], [1.605, 1.565, 17.7], [9.39, 5.153, 12.312], [4.522, 7.183, 18.03], [10.529, 9.788, 16.078], [9.511, 0.161, 15.089], [10.43, 0.237, 17.888], [7.547, 8.649, 17.838], [0.888, 5.36, 19.722], [8.794, 8.77, 19.723], [3.599, 3.432, 21.817], [1.505, 0.462, 16.079], [4.991, 3.774, 14.372], [6.456, 0.042, 21.317], [4.99, 6.951, 15.894], [9.371, 1.834, 19.993], [7.408, 5.542, 13.786], [8.479, 3.796, 18.039], [6.831, -0.124, 18.018], [7.756, 6.704, 18.198], [10.128, 3.657, 19.805], [1.147, 6.902, 21.695], [7.117, 4.94, 17.987], [5.21, 6.711, 14.124], [1.112, 9.058, 12.415], [3.789, -0.11, 18.003], [5.666, 4.96, 13.17], [3.313, 8.684, 17.764]]}, "run_times": ["melt and quench of 2 cells with the learned potential PET-MAD, 64 runs (173 atoms): 2,499 to 8,274 s each on 4 vCPUs (AMD EPYC, Intel Xeon).", "r²SCAN relaxation, 127 runs (173 atoms): 129 to 1,338 s each on 16 vCPUs (AMD EPYC, Intel Xeon).", "HSE06 single point, 4 runs (173 atoms): 445 to 1,099 s each on 16 vCPUs (AMD EPYC, Intel Xeon)."]}